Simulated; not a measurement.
{"formula": "ScRuZn2", "space_group": "I4/mmm", "property": "Mössbauer parameters", "of": {"nucleus": "99Ru"}, "method": {"name": "r²SCAN", "program": "dft", "known_error": "In our tests its isomer shifts missed 11 measured ones by 0.06 mm/s on average, of a range of 1.9."}, "notes": ["The parameters are for atoms at rest. Velocities are for the γ ray of 89.4 keV. The coupling is eQVzz, for the excited level's tabulated quadrupole moment Q of +231 mb (Stone, IAEA, INDC(NDS)-0833, 2021).", "The isomer shift is against Ru metal, from the density at the nucleus by a straight line that is fitted to the measured shifts of 11 sites. Four of those are complex ions, which we calculated in salts of our own choice. We haven't compared this nucleus's calculated couplings with measured ones."], "structure": {"cell": {"a": 3.81, "c": 8.241}, "sites": [["Sc", "2a", 0, 0, 0], ["Ru", "2b", 0, 0, 0.5], ["Zn", "4d", 0, 0.5, 0.25]], "relaxed_in": "r²SCAN", "starting_structure": "a calculated one from the Alexandria database"}, "values": {"sites": {"Ru": {"isomer_shift_mm_per_s": -0.34, "quadrupole_coupling_mm_per_s": -0.8, "Vzz_1e21_V_per_m2": -10.3, "asymmetry": 0, "Vzz_axis": "along c"}}}, "ground_state": {"method": "r²SCAN", "program": "dft", "energy_above_hull_meV_per_atom": 0, "magnetic_order": "none"}, "notes_on_the_results": {"notes": ["By Löwdin's projections, Ru's d orbitals hold 7.83 electrons, and dxy + dx²−y² − (dxz + dyz)/2 − dz² is −0.04, with z along the axis of Vzz. These counts move charge from anions to cations, so they compare only between sites with like neighbours, and to about 0.03 electron. A positive imbalance makes Vzz more positive, but uneven p orbitals, which aren't counted, often outweigh it."]}, "run_times": {"this_property": ["r²SCAN single point with electric field gradients (4 atoms, 18,000 k-points): 20 s on 16 vCPUs (AMD EPYC).", "r²SCAN single point with electric field gradients (4 atoms, 6,615 k-points): 37 s on 4 vCPUs (AMD EPYC).", "r²SCAN single point (4 atoms, 3,888 k-points): 23 s on 4 vCPUs (AMD EPYC).", "Together these used 9.3 vCPU-minutes."]}}